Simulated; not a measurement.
{"film": "IrAl", "face": "IrAl(110)", "precursor": "IrF6", "co_reactants": ["Al(CH3)2Cl", "H2"], "about": "A calculated cycle of thermal atomic layer deposition (ALD), in growth on one face of the film itself, so it says nothing of nucleation on another material. Its values are calculated, and use a measurement only where they say so. The precursor and the process may never have been tried, and volatility wasn't calculated. * marks an adsorbed species, (g) a gas and (s) a solid. Formulas show which atoms are joined, and no multiple bonds.", "caveat": "In rev-vdW-DF2's tests of this slab with Cl, CO and an adatom, a finer k-mesh than the energies' moved an energy of adsorption by up to 0.04 eV (2.2%), a wider cell (where the site was the same) by 0.02 eV (1.0%), and more held layers by 0.08 eV (4.1%), where the percentages are of those energies' mean size.", "series": ["Thermal ALD on IrAl(110) with Al(CH3)2Cl and then H2, in which the metal's precursor changes", "Thermal ALD on IrAl(110) from IrF6, in which the co-reactant changes", "Thermal ALD from IrF6 and Al(CH3)2Cl and then H2, in which the film or its face changes"], "conditions": "IrF6 at 10 Pa for 2 s, then Al(CH3)2Cl at 100 Pa for 10 s, then H2 at 100 Pa for 10 s, each followed by 5 s in vacuum. Single Al(CH3)2Cl units are in equilibrium with larger molecules, which are taken to land as such units with no barrier.", "method": {"slab": "The slab was cut from the crystal at rev-vdW-DF2's lattice (a = 3.006 Å), and is 6.5 Å thick, with its lowest 50% of atoms held and Al and Ir outermost. In rev-vdW-DF2 it had the lowest surface energy, by only 1 to 3%, of 8 endings of 5 low-index faces that aren't polar, each in its smallest cell, at chemical potentials midway between those of the film's equilibria with its two neighbouring solids.", "dft": "Plane-wave PAW DFT in our DFT code. Each adsorbed fragment and each step was calculated alone on a slab about 11 to 14 Å wide. Learned potentials proposed poses and paths, and rev-vdW-DF2 gave the structures and the adsorbates' harmonic vibrations. r²SCAN+rVV10, optB88-vdW and RPBE are single points on those. optB88-vdW is close kin to rev-vdW-DF2, so their agreement shows little. RPBE has no dispersion, and can leave a molecule unbound on those structures, which acts as a false barrier to its landing, so its kinetics means little for bulky precursors.", "network": "The steps were listed by rule: the loss of each ligand, the scissions of small fragments, chosen transfers of H and of ligands, and the ways to volatile products. A step outside that list may be faster. A metal complex or silane that any of our cycles doses is taken only in the pose in which it lands, even where a step makes it on the face. Some have a form that is lower by 0.2 to about 2 eV, so such a step can be far too slow. No step here joins C* to C2*, which can matter. The co-reactant by itself runs on all this cycle's steps, which depend on the precursor's ligands, so its own deposit, and whether growth counts as self-limited, can differ greatly between cycles on one face.", "rates": "Harmonic transition-state theory, on the adsorbates' own modes less a saddle's lowest, with those under 50 cm⁻¹ raised to that, and ideal gases with their full entropy. There's no tunnelling, and equivalent paths count once. Diffusion and a molecule's landing in its adsorbed state are assumed to have no barrier. An atom joins or leaves a solid, with no barrier, as a bare adatom. On a flat face a lone one usually lies well above the solid, so the last ligand may leave more easily at a real step or island. A metal atom can also do so with one of the face's O, as at a kink, and in a further run with one halogen. Either can give etching, which may or may not be real. Where DFT's layers of a compound film's own elements, or of Al or Zn, gather into islands, atoms also pass straight between those and the solids, which can speed etching as well as growth, though a step's values are a lone adatom's. Other atoms first have to leave theirs.", "simulation": "Our own mean-field rate equations, with 15 sites a nm² and nothing fitted to measurements, ran from the clean face for up to 100 cycles. Residues can go on building up for thousands, so even a growth that isn't marked as still changing may later fall, or stop. By-products never return, one with a metal, Si or B but no C or H leaves no faster than its vapour pressure in that functional allows (where it isn't also a reactant, and the calculated solids and 100 Pa of O2 can make it up; RPBE's is often many powers of ten above the others', and can give false etching), and the face keeps its structure. In a cycle, residues stay on top and block the face, and a solid that their chemical potentials favour is only noted. The precursor was also run by itself, on the steps that all its cycles on this face share, and once more with its metal's carbides, nitrides, oxides and phosphides free to grow and one atomic layer of the film within reach. Any carbon of its own can also become graphite, with no barrier, in a third such run, and in no other. In those three its own O, and its N except on a nitride, are crowded as its other fragments are. No other solid has a surface of its own, so the model can miss the growth of an oxide that ends a real window. The cycles ended sooner only where they repeated exactly, or were very slow to integrate. Any others are marked as still changing if their deposit varied by over 5% plus 0.005 atoms a nm² in the last 30, unless they swing. A swing's mean can depend on the time steps. The metal and each calculated compound of the film's two elements can grow, with no barrier to nucleation or to mixing, though a bare metal atom reaches a compound only through its pure solid, and one atomic layer of the earlier film can react in each cycle, or in the whole of a reactant's run by itself. Many windows rest on that depth. Bare foreign adatoms that are under 1e-20 a site name no solid, unless the face also holds islands of them, or bare carbon chains. A gas whose solids weren't calculated is assumed to have another halide's vapour pressure: IrCl3 takes IrI3's. In rev-vdW-DF2 at 300 °C, 37 pairs of one metal's like chlorides, bromides and iodides, of which at least one was under 100 Pa, differed by a mean 0.8 powers of ten (6% of the free energy of vaporisation), and Mo's and Rh's fluorides by up to 4.", "crowding": "A fragment's binding weakens as in DFT's layers of it, or of one with the same two or more atoms other than H, and steeply beyond the densest, which a small cell can make too sharp for a large ligand. Any other, and NH3, is raised by the layer's spreading pressure times its van der Waals footprint, and if it's volatile by at most its binding. Any attraction in DFT's layers is left out, unless single atoms gather into islands. A gas with a calculated vapour pressure counts as volatile above 1e-4 Pa, a sharp switch that can itself start or stop the growth. Only this cycle's own layers lend their curves, so another cycle on this face may crowd the same fragment differently. A molecule that may lie on top of the layer takes almost no room, so one that evaporates slowly can pile up past a layer. A metal complex's saddle is raised as its reactants are, and any other by the mean of its two sides. There are no hydrogen bonds between unlike species, so NH3 and H2O are hindered too much. In 5678 of our rev-vdW-DF2 calculations of a fragment or a saddle in a layer of another, made after this rule was chosen, the mean rise was 0.52 eV, and 0.80 eV by this rule, whose mean error was 0.50 eV (77% of the rises' mean size). 40% of those layers were of O, CO, Cl or F, and 75% on pure metals. A full layer can jam, since a step's products need their whole size in it, which can give a false lack of growth. Growth can be very sensitive to those sizes: making one residue 7% smaller cut one cycle's a hundredfold, and giving fragments that differ only in H their own sizes, in place of one, moved some onsets by over 200 K, in several functionals alike. The model also assumes that H crowds only H, that bare metal atoms crowd only each other, that a co-reactant's own O, N, halogen, Si, B, Al or Zn species crowd only each other (but for O beside a halide or oxide precursor), and that all the rest crowd each other. In DFT's layers those groups do crowd each other. The assumption stands in for a real layer's defects and for reactions on top of it, so the groups' amounts can add up to more than a real face holds. One further run has a single group."}, "checks_against_measurements": ["This model missed our pass mark against published processes (70% of each outcome right, and temperatures within 50 K, better than guessing their median and 75% in order). So did an earlier version, whose cases guided its changes. It ran at its own doses, on flat faces, and is fitted to no case, but wasn't built blind to any. Growth counted, self-limited or not, at any temperature that the paper tried, unless one foreign solid stayed favoured. The figures are rev-vdW-DF2's. Its new cases are too few for a pass. Of 6 processes that grew the metal, it grew it in 3, but all of those are just old cases with one more dose. In 6 that grew an oxide or a nitride, it grew no metal, but nothing else either. For 7 precursors, its temperatures of decomposition were a mean 219 K from the published ones (42% of the absolute temperature; +162 K with its sign), or 120 K (23%; +40 K) if their carbon can become graphite, against 85 K for guessing their median. Many of the published ones are only upper bounds, and one is disputed. On the old cases, which are no test of the changes, it grew the metal in 19 of the 24 that did (RPBE in 4, and rev-vdW-DF2 in 2 if every adsorbate crowds every other), and wrongly in 3 of the 11 that didn't. It was off by 78 K (16%; +58 K) in 18 lowest reported temperatures of growth, against 47 K for guessing, and by 267 K (50%; +255 K) in 8 of decomposition, or 126 K (24%; +37 K) with graphite, against 86 K. Temperatures outside 50 to 650 °C count as those ends, and without graphite 9 of the 15 precursors didn't decompose below 650 °C. Most of the processes that grew the metal burn the ligands of Ru, Rh or Ir, and none confirms the model's growth from a chloride, or of a silicide or an aluminide.", "Against the tabulated enthalpies of 26 whole reactions of 12 precursors (halides, carbonyls and RuO₄), for each molecule of precursor, the mean absolute error was 1.57 eV (47% of the mean size) in rev-vdW-DF2, 1.59 (47%) in r²SCAN+rVV10, 1.94 (57%) in optB88-vdW and 1.76 (52%) in RPBE. Every one was too far uphill in every method, so the methods' spread doesn't show this error. VASP repeated three of them in all but RPBE, and was a further 0.05 to 0.36 eV uphill (2% to 13% of the error). In rev-vdW-DF2, 93 differences between them of over 0.3 eV (5.1 on average) were 15% off, and 95% had the right sign. So rev-vdW-DF2 missed our pass mark (0.5 eV and 15%). For 3 that burn two precursors' ligands, the mean absolute error was 5.53 eV (8.9% of the mean size) in rev-vdW-DF2, 4.46 (7.1%) in r²SCAN+rVV10, 5.67 (9.1%) in optB88-vdW and 4.88 (7.8%) in RPBE. So rev-vdW-DF2 missed our pass mark (the same).", "Against 15 barriers of small molecules on Ru, Rh, Ir and NiAl, derived from measurements (three are those of functionals that match molecular beams, one of them RPBE), the mean absolute error was 0.41 eV (46% of the mean size) in rev-vdW-DF2, 0.50 (55%) in r²SCAN+rVV10, 0.35 (39%) in optB88-vdW and 0.16 (18%) in RPBE. On average rev-vdW-DF2 put the 7 from the gas 0.56 eV (77%) too low, the 5 splittings on the surface 0.29 eV (31%) too low and the 3 recombinations 0.28 eV (22%) too high. In rev-vdW-DF2, 29 differences between them of over 0.2 eV (0.87 on average) were 58% off, and 86% had the right sign. So rev-vdW-DF2 missed our pass mark (0.2 eV and 25%, with differences under 50% off and 85% right in sign). RPBE met it. Trends between faces are barely tested. No measured case had a halogen, a precursor or a large ligand, or was on Mo or a silicide.", "Against 9 binding energies of H, O and small molecules on Ru, Rh and Ir, derived from measurements, the mean absolute error was 0.33 eV (29% of the mean size) in rev-vdW-DF2, 0.49 (43%) in r²SCAN+rVV10, 0.33 (29%) in optB88-vdW and 0.29 (25%) in RPBE. In rev-vdW-DF2, all of them were too strong. RPBE's error is mostly that of NH₃ and two alkanes, which it binds too weakly or not at all. In rev-vdW-DF2, 7 differences between them of over 0.2 eV (0.61 on average) were 25% off, and 100% had the right sign. So rev-vdW-DF2 missed our pass mark (0.2 eV and 25%, with differences under 50% off and 85% right in sign). Trends between faces are barely tested. No measured case had a halogen, a precursor or a large ligand, or was on Mo or a compound."], "this_network": {"fragments": 69, "steps": {"with a saddle": 90, "with no saddle on their lowest proposed path": 3, "with an estimated top": 11, "dropped, since a fragment of theirs falls apart by itself": 5}, "layers": 13}, "how_steps_are_given": "Each functional's list is the reaction energy and the barrier (electronic, in eV), and log10 of the rate constant per second at 200, 300 and 400 °C. All are for the bare face, and count from reactants that lie apart, so crowding changes them. A rate is the constant times each reactant's coverage, and a landing's is for one site at its dose's pressure. The bonds and the prefactor are rev-vdW-DF2's, and the prefactor goes with the electronic barrier at 300 °C. The lists of fastest steps rank only scissions, chosen transfers and desorption, and not additions or most other reverse steps, which may be faster.", "cycle": {"simulation": "rev-vdW-DF2's at 400 °C", "outcome": "self-limited growth", "its last cycle's balance for each Ir atom, to two figures, without traces but with side reactions, which an endless supply of gas can make huge": "1.8 IrF6(g) + 28 Al(CH3)2Cl(g) → 0.028 IrAl3(s) + 0.96 IrAl(s) + 0.14 IrF5(g) + 0.14 Al(CH3)2F(g) + 1.1 Al(CH3)Cl2(g) + 0.62 IrF4(g) + 1.2 Al(CH3)ClF(g) + 0.34 AlCl3(g) + 1.4 Al(CH3)F2(g) + 1.1 AlCl2F(g) + 0.15 AlHCl2(g) + 0.44 AlClF2(g) + 0.12 AlF3(g) + 21 AlCl(g) + 0.29 AlF(g) + 1.3 C2H4(g) + 24 C2H2(g) + 49 H2(g) + 1.2 CH4(g) + 0.68 HF(g)", "doubt": "For its gases to leave at 400 °C, the model's crowding has to weaken their binding: IrF4's by at least 2.4 eV. On a real face they may stay, or react in another way.", "route": "One closed route along that cycle's net flows, for one unit of IrAl. Others run beside it, so its net reaction needn't be the balance. On balance this route takes up no H2.", "net": {"reaction": "IrF6(g) + 8 Al(CH3)2Cl(g) → IrAl(s) + 4 Al(CH3)Cl2(g) + 3 Al(CH3)F2(g) + 9/2 C2H2(g) + 9 H2(g)", "electronic energy, and free energy at 200, 300 and 400 °C with each gas at 1 bar, in eV": {"rev-vdW-DF2": [-9.14, -10.46, -11.81], "r²SCAN+rVV10": [0.09, -8.02, -9.34, -10.69], "optB88-vdW": [-1.14, -9.25, -10.57, -11.92], "RPBE": [-0.72, -8.83, -10.15, -11.5]}, "by_other_methods": {"about": "Enthalpy at 298 K, partly from measurement. The gases and the solid's free atoms are in each method, in Gaussians, with rev-vdW-DF2's vibrations. The atoms condense by their elements' measured enthalpies of sublimation (CRC Handbook, 2000), and a compound forms from its elements in rev-vdW-DF2. It has no spin–orbit coupling, whose lowering of a heavy atom would put deposition further downhill. No rate or simulation uses it. Against the tabulated enthalpies of 12 reductions of gaseous halides and oxides by H₂, the mean absolute error was 0.46 eV (20% of the mean size) in ωB97M-V, 0.55 (23%) in ωB97M(2) and 0.35 (15%) in CCSD(T). So ωB97M-V missed our pass mark (0.5 eV and 15%). On the 26 reactions by which the slabs' methods were checked, the mean absolute error was 0.72 eV (21% of the mean size) in ωB97M-V, 0.85 (25%) in ωB97M(2) and 0.32 (9.4%) in CCSD(T). On the 3 that burn ligands, the mean absolute error was 1.68 eV (2.7% of the mean size) in ωB97M-V, 1.68 (2.7%) in ωB97M(2) and 0.32 (2.1%) in CCSD(T) (on the 1 that gave a value). No scored case had Rh or Ir.", "enthalpy_at_25_°C_eV": {"CCSD(T)": -4.99, "ωB97M-V": -3.49, "ωB97M(2)": -3.36}}}, "doses": [{"dose": "IrF6", "sum": "IrF6(g) → Ir(s) + 6 F*", "steps": [{"step": "IrF6(g) → IrF6*", "rev-vdW-DF2": [-4.2, 0.0, 3.7, 3.6, 3.6], "r²SCAN+rVV10": [-4.55, 0.0, 3.7, 3.6, 3.6], "optB88-vdW": [-4.7, 0.0, 3.7, 3.6, 3.6], "RPBE": [-2.59, 0.0, 3.7, 3.6, 3.6]}, {"step": "IrF6* → IrF5* + F*, with no saddle by assumption", "note": "Many starts of IrF6* fell apart as they relaxed on the learned potential PET-MAD, so the simulation lets it split and rejoin with no saddle, beside any path that has one. DFT didn't test that.", "reaction_energy_eV": {"rev-vdW-DF2": -2.09, "r²SCAN+rVV10": -1.87, "optB88-vdW": -2.06, "RPBE": -2.32}}, {"step": "IrF5* → IrF4* + F*", "rev-vdW-DF2": [-1.2, 0.31, 9.8, 10.3, 10.7], "r²SCAN+rVV10": [-1.19, 0.33, 9.6, 10.2, 10.6], "optB88-vdW": [-1.3, 0.31, 9.8, 10.4, 10.8], "RPBE": [-1.15, 0.32, 9.7, 10.3, 10.7], "bonds_at_the_saddle": "Ir–F 2.44 Å", "log10_prefactor": 13.1}, {"step": "IrF4* → IrF3* + F*", "note": "In DFT further bonds parted beyond its top.", "rev-vdW-DF2": [-0.25, 0.71, 6.6, 7.9, 8.9], "r²SCAN+rVV10": [-0.14, 0.7, 6.7, 8.0, 9.0], "optB88-vdW": [-0.13, 0.67, 7.1, 8.3, 9.2], "RPBE": [-0.53, 0.59, 7.9, 9.0, 9.8], "bonds_at_the_saddle": "Ir–F 3.17 Å", "log10_prefactor": 14.2}, {"step": "IrF3* → IrF2* + F*", "note": "In DFT further bonds parted beyond its top.", "rev-vdW-DF2": [-0.07, 0.59, 7.7, 8.8, 9.5], "r²SCAN+rVV10": [0.09, 0.66, 7.0, 8.2, 9.0], "optB88-vdW": [-0.2, 8.5, 9.5, 10.1], "RPBE": [-0.04, 0.46, 9.0, 9.9, 10.5], "bonds_at_the_saddle": "Ir–F 2.35 Å", "log10_prefactor": 14.0}, {"step": "IrF2* → IrF* + F*", "rev-vdW-DF2": [-0.47, 0.52, 7.8, 8.8, 9.4], "r²SCAN+rVV10": [-0.38, 0.64, 6.5, 7.7, 8.5], "optB88-vdW": [-0.5, 0.43, 8.8, 9.5, 10.1], "RPBE": [-0.63, 0.48, 8.2, 9.1, 9.7], "bonds_at_the_saddle": "Ir–F 2.31 Å", "log10_prefactor": 13.3}, {"step": "IrF* → Ir* + F*", "rev-vdW-DF2": [0.19, 1.7, 3.6, 4.9], "r²SCAN+rVV10": [0.35, 1.05, 1.5, 3.4, 4.8], "optB88-vdW": [0.06, 1.0, 2.0, 3.9, 5.2], "RPBE": [0.25, 0.4, 2.5, 4.0], "bonds_at_the_saddle": "Ir–F 2.53 Å", "log10_prefactor": 12.7}, {"step": "Ir* → Ir(s)", "reaction_energy_eV": {"rev-vdW-DF2": -1.71, "r²SCAN+rVV10": -1.82, "optB88-vdW": -1.55, "RPBE": -1.53}}]}, {"dose": "Al(CH3)2Cl", "sum": "Ir(s) + 8 Al(CH3)2Cl(g) + 6 F* → IrAl(s) + 4 Al(CH3)Cl2(g) + 3 Al(CH3)F2(g) + 9/2 C2H2(g) + 9 H2(g)", "steps": [{"step": "Al(CH3)2Cl(g) → Al(CH3)2Cl*", "times": "8", "rev-vdW-DF2": [-1.93, 0.0, 4.7, 4.9, 4.8], "r²SCAN+rVV10": [-2.2, 0.0, 4.0, 4.8, 4.8], "optB88-vdW": [-1.87, 0.0, 4.5, 4.9, 4.8], "RPBE": [-0.87, 0.0, 4.9, 4.9, 4.8]}, {"step": "Al(CH3)2Cl* → Al(CH3)Cl* + CH3*", "times": "8", "note": "Its top isn't a converged saddle, but is held where a learned potential's was.", "rev-vdW-DF2": [-0.21, 0.16, 12.4, 12.7, 12.9], "r²SCAN+rVV10": [-0.16, 0.23, 11.6, 12.1, 12.4], "optB88-vdW": [-0.23, 0.11, 12.9, 13.1, 13.1], "RPBE": [-0.32, 0.04, 13.0, 13.1, 13.1], "log10_prefactor": 14.1}, {"step": "Al(CH3)Cl* → Al(CH3)* + Cl*", "times": "3", "rev-vdW-DF2": [0.1, 0.19, 10.5, 10.8, 11.1], "r²SCAN+rVV10": [0.02, 0.14, 11.0, 11.3, 11.4], "optB88-vdW": [0.18, 0.23, 10.0, 10.5, 10.8], "RPBE": [0.16, 0.26, 9.8, 10.3, 10.6], "bonds_at_the_saddle": "Al–Cl 2.67 Å", "log10_prefactor": 12.5}, {"step": "Al(CH3)Cl* → AlCl* + CH3*", "note": "Its lowest proposed path had no saddle. Any further barrier is the height of a pose on that path over the lowest one.", "rev-vdW-DF2": [-0.11, 0.36, 8.8, 9.5, 10.0], "r²SCAN+rVV10": [-0.19, 0.21, 10.3, 10.8, 11.1], "optB88-vdW": [-0.04, 0.49, 7.3, 8.2, 8.9], "RPBE": [-0.11, 0.47, 7.6, 8.5, 9.1], "log10_prefactor": 12.6}, {"step": "Al(CH3)* + F* → Al(CH3)F*", "times": "3", "rev-vdW-DF2": [-0.84, 0.05, 11.7, 11.8, 11.9], "r²SCAN+rVV10": [-0.92, 0.11, 11.1, 11.3, 11.4], "optB88-vdW": [-0.82, 0.04, 11.8, 11.9, 11.9], "RPBE": [-0.71, 0.09, 11.2, 11.4, 11.5], "bonds_at_the_saddle": "Al–F 2.50 Å", "log10_prefactor": 12.2}, {"step": "Al(CH3)F* + F* → Al(CH3)F2*", "times": "3", "rev-vdW-DF2": [-0.69, 0.02, 12.3, 12.3, 12.3], "r²SCAN+rVV10": [-0.79, 0.01, 12.3, 12.3, 12.4], "optB88-vdW": [-0.7, 0.01, 12.3, 12.4, 12.4], "RPBE": [-0.61, 0.05, 11.9, 12.0, 12.1], "bonds_at_the_saddle": "Al–F 3.06 Å", "log10_prefactor": 12.5}, {"step": "Al(CH3)F2* → Al(CH3)F2(g)", "times": "3", "rev-vdW-DF2": [2.03, 2.03, -3.1, 0.5, 3.0], "r²SCAN+rVV10": [2.31, 2.31, -6.0, -1.9, 0.9], "optB88-vdW": [2.13, 2.13, -4.2, -0.4, 2.3], "RPBE": [1.3, 1.3, 4.7, 7.0, 8.5], "log10_prefactor": 18.4}, {"step": "AlCl* → Al* + Cl*", "rev-vdW-DF2": [1.14, 0.3, 2.4, 3.9], "r²SCAN+rVV10": [1.14, 1.27, -1.2, 1.2, 2.8], "optB88-vdW": [1.08, 1.17, 0.0, 2.1, 3.6], "RPBE": [1.39, 1.47, -3.3, -0.6, 1.3], "bonds_at_the_saddle": "Al–Cl 2.78 Å", "log10_prefactor": 12.4}, {"step": "Al(CH3)Cl* + Cl* → Al(CH3)Cl2*", "times": "4", "rev-vdW-DF2": [-0.04, 0.21, 10.4, 10.8, 11.1], "r²SCAN+rVV10": [-0.03, 0.1, 11.6, 11.7, 11.9], "optB88-vdW": [-0.08, 0.23, 10.1, 10.6, 10.9], "RPBE": [-0.03, 0.29, 9.6, 10.1, 10.5], "bonds_at_the_saddle": "Al–Cl 4.05 Å", "log10_prefactor": 12.6}, {"step": "Al(CH3)Cl2* → Al(CH3)Cl2(g)", "times": "4", "rev-vdW-DF2": [1.94, 1.94, -2.6, 0.8, 3.2], "r²SCAN+rVV10": [2.15, 2.15, -4.8, -1.0, 1.6], "optB88-vdW": [1.94, 1.94, -2.6, 0.8, 3.2], "RPBE": [0.93, 0.93, 8.2, 9.7, 10.8], "log10_prefactor": 17.9}, {"step": "CH3* → CH2* + H*", "times": "9", "rev-vdW-DF2": [-0.05, 0.48, 8.1, 8.8, 9.3], "r²SCAN+rVV10": [-0.17, 0.39, 9.1, 9.6, 10.0], "optB88-vdW": [0.07, 0.62, 6.6, 7.6, 8.2], "RPBE": [0.08, 0.59, 7.0, 7.8, 8.5], "bonds_at_the_saddle": "C–H 1.55 Å", "log10_prefactor": 13.0}, {"step": "CH2* → CH* + H*", "times": "9", "rev-vdW-DF2": [-0.15, 0.59, 7.9, 8.8, 9.5], "r²SCAN+rVV10": [-0.21, 0.63, 7.5, 8.5, 9.2], "optB88-vdW": [-0.09, 0.59, 7.9, 8.8, 9.5], "RPBE": [-0.16, 0.7, 6.7, 7.9, 8.7], "bonds_at_the_saddle": "C–H 1.48 Å", "log10_prefactor": 14.0}, {"step": "Ir(s) + Al* → IrAl(s)", "reaction_energy_eV": {"rev-vdW-DF2": -0.97, "r²SCAN+rVV10": -1.13, "optB88-vdW": -0.99, "RPBE": -1.17}}, {"step": "2 CH* → C2H2*", "times": "9/2", "rev-vdW-DF2": [-1.17, 0.81, 3.3, 4.8, 5.9], "r²SCAN+rVV10": [-1.2, 0.86, 2.7, 4.4, 5.5], "optB88-vdW": [-1.25, 0.73, 4.1, 5.5, 6.5], "RPBE": [-1.05, 0.98, 1.5, 3.4, 4.7], "bonds_at_the_saddle": "C–C 2.18 Å", "log10_prefactor": 12.0}, {"step": "C2H2* → C2H2(g)", "times": "9/2", "rev-vdW-DF2": [2.75, 2.75, -11.4, -6.5, -3.0], "r²SCAN+rVV10": [3.1, 3.1, -15.1, -9.5, -5.6], "optB88-vdW": [2.6, 2.6, -9.8, -5.1, -1.8], "RPBE": [2.08, 2.08, -4.2, -0.5, 2.1], "log10_prefactor": 17.7}, {"step": "2 H* → H2*, with no saddle by assumption", "times": "9", "note": "Many starts of H2* fell apart as they relaxed on the learned potential PET-MAD, so the simulation lets it split and rejoin with no saddle, beside any path that has one. DFT didn't test that.", "reaction_energy_eV": {"rev-vdW-DF2": 1.2, "r²SCAN+rVV10": 1.43, "optB88-vdW": 1.09, "RPBE": 1.04}}, {"step": "H2* → H2(g)", "times": "9", "rev-vdW-DF2": [0.04, 0.04, 11.7, 11.6, 11.5], "r²SCAN+rVV10": [0.04, 0.04, 11.7, 11.6, 11.5], "optB88-vdW": [0.06, 0.06, 11.5, 11.5, 11.4], "RPBE": [-0.01, 0.0, 12.2, 12.0, 11.9], "log10_prefactor": 11.9}]}]}, "competing_reactions": {"fastest_steps_of_each_reactant_and_ligand": {"IrF6*": [{"step": "IrF6* → IrF5* + F*", "rev-vdW-DF2": [-2.09, 0.02, 12.5, 12.6, 12.6], "r²SCAN+rVV10": [-1.87, 0.04, 12.3, 12.4, 12.5], "optB88-vdW": [-2.06, 0.03, 12.5, 12.5, 12.6], "RPBE": [-2.32, 0.0, 12.8, 12.8, 12.8], "bonds_at_the_saddle": "Ir–F 2.45 Å", "log10_prefactor": 12.8}, {"step": "IrF6* + Al(CH3)2Cl* → Al(CH3)2ClF* + IrF5*", "note": "In DFT further bonds parted beyond its top.", "rev-vdW-DF2": [-2.45, 0.28, 9.8, 10.3, 10.7], "r²SCAN+rVV10": [-2.45, 0.25, 10.2, 10.7, 11.0], "optB88-vdW": [-2.27, 0.45, 8.1, 8.9, 9.5], "RPBE": [-2.44, 0.26, 10.0, 10.5, 10.9], "bonds_at_the_saddle": "Ir–F 2.27 Å, Al–F 2.48 Å", "log10_prefactor": 12.8}, {"step": "IrF6* → IrF6(g)", "rev-vdW-DF2": [4.2, 4.2, -27.2, -19.6, -14.2], "r²SCAN+rVV10": [4.55, 4.55, -31.0, -22.7, -16.9], "optB88-vdW": [4.7, 4.7, -32.6, -24.0, -18.0], "RPBE": [2.59, 2.59, -10.1, -5.4, -2.2], "log10_prefactor": 17.3}], "Al(CH3)2Cl*": [{"step": "Al(CH3)2Cl* → Al(CH3)Cl* + CH3*", "values": "as above"}, {"step": "IrF6* + Al(CH3)2Cl* → Al(CH3)2ClF* + IrF5*", "values": "as above"}, {"step": "Al(CH3)2Cl* → Al(CH3)2* + Cl*", "rev-vdW-DF2": [0.28, 8.0, 8.9, 9.6], "r²SCAN+rVV10": [0.23, 0.5, 8.1, 9.0, 9.7], "optB88-vdW": [0.35, 0.56, 7.5, 8.5, 9.3], "RPBE": [0.3, 0.47, 8.4, 9.3, 9.9], "bonds_at_the_saddle": "Al–Cl 4.57 Å", "log10_prefactor": 13.4}, {"step": "Al(CH3)2Cl* → Al(CH3)2Cl(g)", "rev-vdW-DF2": [1.93, 1.93, -1.3, 2.1, 4.5], "r²SCAN+rVV10": [2.2, 2.2, -4.2, -0.3, 2.4], "optB88-vdW": [1.87, 1.87, -0.6, 2.7, 4.9], "RPBE": [0.87, 0.87, 10.0, 11.4, 12.4], "log10_prefactor": 19.1}], "H2*": [{"step": "H2* → 2 H*, with no saddle by assumption", "note": "Many starts of H2* fell apart as they relaxed on the learned potential PET-MAD, so the simulation lets it split and rejoin with no saddle, beside any path that has one. DFT didn't test that.", "reaction_energy_eV": {"rev-vdW-DF2": -1.2, "r²SCAN+rVV10": -1.43, "optB88-vdW": -1.09, "RPBE": -1.04}}, {"step": "H2* → H2(g)", "values": "as above"}, {"step": "H2* + F* → HF* + H*", "note": "Its top isn't a converged saddle, but is held where a learned potential's was.", "rev-vdW-DF2": [-0.22, 0.0, 10.4, 10.5, 10.5], "r²SCAN+rVV10": [-0.4, 0.0, 12.8, 12.4, 12.1], "optB88-vdW": [-0.01, 0.17, 8.3, 8.7, 8.9], "RPBE": [-0.1, 0.05, 9.6, 9.7, 9.8], "log10_prefactor": 10.5}], "CH3*": [{"step": "CH3* → CH2* + H*", "values": "as above"}, {"step": "CH3* → CH3(g)", "rev-vdW-DF2": [2.04, 2.04, -4.9, -1.3, 1.1], "r²SCAN+rVV10": [1.93, 1.93, -3.6, -0.3, 2.0], "optB88-vdW": [1.99, 1.99, -4.3, -0.9, 1.5], "RPBE": [1.58, 1.58, 0.1, 2.8, 4.6], "log10_prefactor": 16.6}]}, "the_precursor_alone": {"about": "One dose and purge of the precursor on the clean face at 400 °C, in rev-vdW-DF2's simulation.", "gases_given_off_less_taken_up_per_nm2": {"IrF6(g)": -6.7, "IrF4(g)": 2.1, "AlF3(g)": 0.56, "IrF5(g)": 0.55}, "left_on_each_nm2": {"F*": 13, "AlF3*": 4.7, "Ir*": 0.067}, "doubt": "For its gases to leave at 400 °C, the model's crowding has to weaken their binding: IrF4's by at least 2.4 eV and IrF5's by at least 3.2 eV. On a real face they may stay, or react in another way.", "one_of_its_routes": "IrF6(g) → IrF4(g) + 2 F*", "steps": [{"step": "IrF6(g) → IrF6*", "values": "as above"}, {"step": "IrF6* → IrF5* + F*, with no saddle by assumption", "values": "as above"}, {"step": "IrF5* → IrF4* + F*", "values": "as above"}, {"step": "IrF4* → IrF4(g)", "rev-vdW-DF2": [5.01, 5.01, -34.3, -25.1, -18.7], "r²SCAN+rVV10": [5.12, 5.12, -35.4, -26.1, -19.5], "optB88-vdW": [5.32, 5.32, -37.5, -27.8, -21.0], "RPBE": [3.6, 3.6, -19.3, -12.7, -8.2], "log10_prefactor": 19.0}]}, "by_thermodynamics": {"about": "Each reactant's most favourable overall reaction by itself or with the film, whatever its rate, among the calculated solids and this network's gases, by rev-vdW-DF2's free energy at 300 °C.", "IrF6": {"reaction": "2 IrAl(s) + IrF6(g) → 2 AlF3(s) + 3 Ir(s)", "electronic energy, and free energy at 200, 300 and 400 °C with each gas at 1 bar, in eV": {"rev-vdW-DF2": [-15.41, -14.24, -14.01, -13.79], "r²SCAN+rVV10": [-16.25, -15.07, -14.84, -14.62], "optB88-vdW": [-16.02, -14.84, -14.62, -14.39], "RPBE": [-13.09, -11.91, -11.68, -11.46]}, "agreement": "The functionals agree on the sign at 300 °C, where they differ by up to 3.16 eV, or 23% of its mean size."}, "Al(CH3)2Cl": {"reaction": "1/3 IrAl(s) + Al(CH3)2Cl(g) → 1/3 AlCl3(s) + 1/3 IrAl3(s) + 1/2 C(s) + 3/2 CH4(g)", "electronic energy, and free energy at 200, 300 and 400 °C with each gas at 1 bar, in eV": {"rev-vdW-DF2": [-1.32, -1.18, -1.15, -1.12], "r²SCAN+rVV10": [-1.44, -1.29, -1.27, -1.24], "optB88-vdW": [-1.29, -1.14, -1.12, -1.09], "RPBE": [-0.86, -0.71, -0.69, -0.66]}, "agreement": "The functionals agree on the sign at 300 °C, where they differ by up to 0.58 eV, or 55% of its mean size."}, "H2": "none"}, "decomposition_in_the_gas": {"method": "Single points in Gaussian bases in our DFT code, on PBE0-D3(BJ) structures, for the single steps that a search with the learned potential OrbMol-v2 found likeliest. Saddles have transition-state theory's rates, and bonds that break without one a ceiling, from rejoining at every collision. The rates are for 10 Pa of the vapour in 100 Pa of N2, and are forward ones alone, so less is lost where the products rejoin. Surfaces, chains and routes of several steps aren't counted, and can be far faster. Against 5 measured rates of silanes' and aluminium alkyls' eliminations at high pressure, the rates were off by a mean factor of 18.1 in ωB97M-V, 19.8 in PBE0-D3(BJ) and 86.0 in r²SCAN-D4. As free-energy barriers, in ωB97M-V, 8 differences between them of over 0.2 eV (0.68 on average) were 29% off, and 100% had the right sign. So ωB97M-V missed our pass mark (tenfold, with differences under 50% off and 85% right in sign). No transition metal's rate was checked, nor the slowing at low pressure. These rates aren't in the simulation.", "IrF6": {"fastest_at_400_°C": "IrF6 → IrF5 + F", "log10 of a ceiling on the calculated channels' forward rate per second at 200, 300 and 400 °C": {"ωB97M-V": [-12.5, -7.4, -4.0], "PBE0-D3(BJ)": [-14.9, -9.2, -5.4], "r²SCAN-D4": [-21.1, -14.2, -9.4], "ωB97M(2)": [-13.8, -8.3, -4.7], "CCSD(T)": [-13.4, -8.0, -4.5]}}, "Al(CH3)2Cl": {"fastest_at_400_°C": "Al(CH3)2Cl → Al(CH3)Cl + CH3", "doubts": ["Some of these results are doubtful; see the notes after them."], "log10 of a ceiling on the calculated channels' forward rate per second at 200, 300 and 400 °C": {"ωB97M-V": [-21.8, -14.8, -9.9], "PBE0-D3(BJ)": [-19.4, -12.7, -8.2], "r²SCAN-D4": [-18.0, -11.5, -7.2], "ωB97M(2)": [-21.3, -14.4, -9.6], "CCSD(T)": [-20.6, -13.8, -9.1]}, "notes_on_the_results": {"doubts": ["The splitting of Al2(CH3)4Cl2 isn't counted as decomposition. In ωB97M-V, 0.942% of the formula units in 10 Pa are single Al(CH3)2Cl at 100 °C, and 100% at 400 °C. The total lacks their reactions with each other, and the oligomers' own channels."]}}, "H2": {"fastest_at_400_°C": "H2 → 2 H", "log10 of a ceiling on the calculated channels' forward rate per second at 200, 300 and 400 °C": {"ωB97M-V": [-39.8, -31.6, -25.8], "PBE0-D3(BJ)": [-38.0, -30.1, -24.5], "r²SCAN-D4": [-39.4, -31.3, -25.6], "ωB97M(2)": [-39.8, -31.6, -25.8], "CCSD(T)": [-40.2, -31.9, -26.1]}}}}, "simulated_growth": {"about": "Simulated every 25 °C. Growth is the metal's atoms a nm² in the last cycle, and counts from 0.15. It's unlimited, as in chemical vapour deposition, if it's over 30 or if a dose of the precursor by itself still deposits over a quarter as much after 200 to 1,900 s of it, on the shared steps, which lack any traps or routes that this cycle's add. That deposit may then still be changing, by tenfold or more. What one reactant deposits otherwise is named at about that share, and etching is a net loss of the metal. Such rates assume an endless supply of gas. Self-limited growth needn't be saturated, since the cycle may clear the residues that stop a reactant by itself. A window is where growth is self-limited, the metal's share of the deposit is within 9 at.% of the film's, the precursor doesn't go on depositing with its residues, and no foreign solid is named. One is named only if it's favoured at the end of every dose (in unlimited growth, of the precursor's), among the elements and the incomplete set of compounds, nearly all binary, that were calculated. The face also has to hold over one atom a nm² of each of its foreign elements, even if only in whole ligands, so a solid may be favoured within a window too. Of several, the one that gains most for each of its atoms is named, though another may be more stable. Where the cycles swing, and no solid passes that test in all of them, one that passes it in over half of them is named. All four functionals put every checked deposition from a halide, a carbonyl or RuO4 too far uphill, by about half of its enthalpy's mean size, so a lack of growth, or etching, may be false even where they agree.", "doubt": "No calculated solid limits how fast AlHCl2 can leave, so that volatility is assumed. AlF or AlF3 or IrF4 leaves as fast as its vapour pressure in the model allows at 375 to 475 °C in rev-vdW-DF2; 50 to 75 and 450 to 650 °C in r²SCAN+rVV10; 50, 300 and 425 to 550 °C in optB88-vdW; 150 to 200 °C in RPBE. That rate is an upper bound, and the pressure can be several powers of ten off, so any etching, onset or end of growth there is unsure. At 250 and 300 to 350 °C in rev-vdW-DF2; 325 to 400 and 450 °C in r²SCAN+rVV10; 250 to 400 °C in optB88-vdW the cycles don't settle, but swing, and their mean is given. Such swings need the model's uniform layer, and may not be real. In rev-vdW-DF2 at 250 and 300 to 350 °C a dose converts or removes nearly all of the main solid in the one layer within reach, so with a deeper reach it might go on. Near or below the simulated amounts of F*, DFT's layers rebuild the face or react, so their saturation is unsure, and a real face may go on reacting.", "rev-vdW-DF2": {"outcomes": {"50 to 225 °C": "no growth of IrAl, with solid AlF3 favoured", "250 °C": "no growth of IrAl, with solid AlF3 favoured; a dose converts or removes nearly all of the main solid within reach, so the amounts may depend on that assumed depth", "275 °C": "self-limited growth, off the film's composition, with solid AlF3 favoured", "300 to 325 °C": "self-limited growth, off the film's composition, with solid AlF3 favoured; a dose converts or removes nearly all of the main solid within reach, so the amounts may depend on that assumed depth", "375 to 425 °C": "self-limited growth", "450 to 500 °C": "self-limited growth; a dose converts or removes nearly all of the main solid within reach, so the amounts may depend on that assumed depth", "525 to 550 °C": "self-limited growth, off the film's composition; a dose converts or removes nearly all of the main solid within reach, so the amounts may depend on that assumed depth", "575 to 650 °C": "self-limited growth; a dose converts or removes nearly all of the main solid within reach, so the amounts may depend on that assumed depth"}, "°C": [100, 150, 200, 250, 300, 350, 400], "Ir in a cycle": [0, 0.011, 0.043, 0.14, 0.58, 1.8, 4.5], "Al in a cycle": [-0.0066, -0.066, 0.0068, 0.22, 0.28, 0.96, 4.9], "Ir from the precursor alone": [0, 0, 0, 0, 0, 0, 0], "still_changing_in_the_last_cycle": "175, 225 and 275 °C", "where_the_layer_swings_from_cycle_to_cycle_so_that_the_last_ones'_mean_is_given": "200, 250 and 300 to 350 °C", "at_250_°C_where_the_cycles_give_no_growth": {"left_on_each_nm2": {"AlF2*": 4.0, "AlF*": 0.43, "AlF3*": 0.34, "AlCl*": 0.15}}}, "r²SCAN+rVV10": {"outcomes": {"50 to 100 °C": "no growth of IrAl, with solid AlF3 favoured", "125 to 300 °C": "self-limited growth, off the film's composition, with solid AlF3 favoured", "325 to 375 °C": "self-limited growth, off the film's composition, with solid AlF3 favoured; a dose converts or removes nearly all of the main solid within reach, so the amounts may depend on that assumed depth", "400 to 425 °C": "self-limited growth, off the film's composition; a dose converts or removes nearly all of the main solid within reach, so the amounts may depend on that assumed depth", "450 to 500 °C": "self-limited growth; a dose converts or removes nearly all of the main solid within reach, so the amounts may depend on that assumed depth", "525 to 575 °C": "self-limited growth", "600 to 625 °C": "self-limited growth; a dose converts or removes nearly all of the main solid within reach, so the amounts may depend on that assumed depth", "650 °C": "self-limited growth, off the film's composition; a dose converts or removes nearly all of the main solid within reach, so the amounts may depend on that assumed depth"}, "°C": [100, 150, 200, 250, 300, 350, 400], "Ir in a cycle": [0.0081, 0.68, 1.0, 0.9, 1.2, 2.1, 3.0], "Al in a cycle": [-0.0085, 0, 0, 0, 0, 0.73, 1.6], "Ir from the precursor alone": [0, 0, 0, 0, 0, 0, 0], "where_the_layer_swings_from_cycle_to_cycle_so_that_the_last_ones'_mean_is_given": "50 and 325 to 500 °C", "at_100_°C_where_the_cycles_give_no_growth": {"left_on_each_nm2": {"H*": 13, "F*": 7.5, "AlF3*": 4.7}, "most_limiting_step": "HF* → HF(g), in the dose and purge of IrF6. Its barrier on the bare face is 0.31 eV. Made ten times faster both ways, it raises the growth a few cycles later from 0.0081 to 0.2, the most of 16 tried that pile up no residue. Over the last 20 of 200 more cycles the mean growth is 0.19 with that haste, and 0.0081 without."}}, "optB88-vdW": {"outcomes": {"50 °C": "self-limited growth, off the film's composition, with solid AlF3 favoured", "75 to 250 °C": "no growth of IrAl, with solid AlF3 favoured", "275 to 300 °C": "self-limited growth, with solid AlF3 favoured; a dose converts or removes nearly all of the main solid within reach, so the amounts may depend on that assumed depth", "325 to 375 °C": "self-limited growth, off the film's composition, with solid AlF3 favoured; a dose converts or removes nearly all of the main solid within reach, so the amounts may depend on that assumed depth", "400 °C": "self-limited growth, with solid AlF3 favoured; a dose converts or removes nearly all of the main solid within reach, so the amounts may depend on that assumed depth", "425 to 475 °C": "self-limited growth", "500 to 650 °C": "self-limited growth; a dose converts or removes nearly all of the main solid within reach, so the amounts may depend on that assumed depth"}, "°C": [100, 150, 200, 250, 300, 350, 400], "Ir in a cycle": [0, 0, 0.012, 0.1, 0.52, 1.9, 3.8], "Al in a cycle": [-0.016, -0.031, -0.054, 0, 0.38, 0.73, 2.6], "Ir from the precursor alone": [0, 0, 0, 0, 0, 0, 0], "where_the_film_loses_almost_only_Al,_which_can't_last": "75 to 150 °C", "where_the_layer_swings_from_cycle_to_cycle_so_that_the_last_ones'_mean_is_given": "250 to 400 °C"}, "RPBE": {"outcomes": {"50 °C": "no growth of IrAl, with solid C favoured", "75 to 225 °C": "no growth of IrAl", "250 °C": "self-limited growth, off the film's composition", "275 to 650 °C": "self-limited growth; a dose converts or removes nearly all of the main solid within reach, so the amounts may depend on that assumed depth"}, "°C": [100, 150, 200, 250, 300, 350, 400], "Ir in a cycle": [0, 0.015, 0.076, 0.21, 3.4, 7.3, 8.1], "Al in a cycle": [-0.074, 0, 0, 0.043, 3.4, 7.3, 8.2], "Ir from the precursor alone": [0, 0, 0, 0, 0, 0, 0], "where_the_film_loses_almost_only_Al,_which_can't_last": "100 °C", "where_the_layer_swings_from_cycle_to_cycle_so_that_the_last_ones'_mean_is_given": "125 °C", "at_225_°C_where_the_cycles_give_no_growth": {"left_on_each_nm2": {"Al(CH3)*": 3.3, "AlCl*": 2.8}, "most_limiting_step": "IrF* → Ir* + F*, in the dose and purge of IrF6. Made ten times faster both ways, it raises the growth a few cycles later from 0.14 to 1, the most of 67 tried that pile up no residue. Over the last 20 of 200 more cycles the mean growth is 1 with that haste, and 0.14 without. It makes a bare adatom, which real growth may not need."}}, "rev-vdW-DF2, if every adsorbate crowds every other": {"50 to 225 °C": "no growth of IrAl", "250 to 275 °C": "no growth of IrAl, with solid AlF3 favoured", "300 to 325 °C": "self-limited growth, off the film's composition, with solid AlF3 favoured", "350 °C": "self-limited growth, off the film's composition", "425 to 550 °C": "self-limited growth, off the film's composition", "575 to 650 °C": "self-limited growth"}}, "one_simulated_cycle": {"about": "Cycle 8 of rev-vdW-DF2's simulation at 400 °C, on each nm². Only the largest amounts are given.", "doses": [{"dose": "IrF6", "gases_given_off_less_taken_up": {"IrF6(g)": -8.0, "AlCl2F(g)": 2.9, "IrF4(g)": 2.8, "AlF(g)": 1.3, "IrF5(g)": 0.62, "AlF3(g)": 0.56, "AlCl3(g)": 0.21}, "left_after_its_purge": {"F*": 13, "AlF3*": 4.7, "Ir*": 0.065}, "change_in_solids": {"Ir(s)": 3.0, "IrAl(s)": 1.7, "IrAl3(s)": -0.2, "Ir2Al9(s)": -0.023}}, {"dose": "Al(CH3)2Cl", "gases_given_off_less_taken_up": {"H2(g)": 240, "Al(CH3)2Cl(g)": -130, "C2H2(g)": 110, "AlCl(g)": 95, "Al(CH3)F2(g)": 6.3, "CH4(g)": 5.6, "Al(CH3)ClF(g)": 5.3}, "left_after_its_purge": {"AlCl*": 6.7, "C2*": 5.9, "Al*": 4.2}, "change_in_solids": {"Ir(s)": -3.0, "IrAl(s)": 2.7, "IrAl3(s)": 0.33, "Ir2Al9(s)": 0.037}}, {"dose": "H2", "gases_given_off_less_taken_up": {"H2(g)": -12, "C2H4(g)": 5.8, "AlCl(g)": 0.23, "C2H2(g)": 0.065}, "left_after_its_purge": {"AlCl*": 6.5, "Al*": 4.2}, "change_in_solids": {}}]}, "simulated_window_up_to_400_°C": {"rev-vdW-DF2": "375 to 400 °C", "r²SCAN+rVV10": "none", "optB88-vdW": "none", "RPBE": "275 to 400 °C", "agreement": "The functionals disagree on whether there is one.", "rev-vdW-DF2, if every adsorbate crowds every other": "375 to 400 °C", "rev-vdW-DF2, if a metal atom can join or leave the film with one halogen, as at a kink": "375 to 400 °C", "caveat": "Within rev-vdW-DF2's window, a long dose of the precursor by itself favours solid AlF3. It might go on decomposing on that solid, which the model can't show, so a real window may end far lower.", "solids_within_a_cycle": "At 400 °C rev-vdW-DF2 favours solid AlF3 after IrF6, by 1.64 eV an atom; and C after Al(CH3)2Cl, by 1.56 eV an atom. The model keeps such atoms on top, for another dose to remove, so a real film may be less pure, or that solid.", "self-limited growth, without the window's other conditions": {"rev-vdW-DF2": "275 to 400 °C", "r²SCAN+rVV10": "125 to 400 °C", "optB88-vdW": "50 and 275 to 400 °C", "RPBE": "250 to 400 °C"}}}